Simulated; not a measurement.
{"formula": "Ta2MnAl3", "space_group": "R-3m", "property": "electric field gradients and quadrupole couplings", "method": {"name": "r²SCAN", "program": "dft", "known_error": "In our tests on 74 crystals, none a known magnet or with a U, 83 quadrupole couplings lay typically 10% from the measured ones, but small ones can be far off, and in four salts with nearly degenerate d orbitals Fe's Mössbauer splittings were mostly 1.6 to 3 times too large."}, "notes": ["The gradients are for atoms at rest. Vzz is the tensor's principal value of largest size. A coupling is the size of eQVzz/h, for the isotope's tabulated quadrupole moment Q (Stone, IAEA, INDC(NDS)-0833, 2021).", "Spin–orbit coupling is left out, which can move the gradients at and beside Ta. In our tests it moved some heavy elements' by next to nothing, and Bi's in Bi₂Se₃ by over half.", "The remaining notes are on the crystal's structure and ground state.", "r²SCAN can give a metal moments that are too large, or that the real one lacks, and can choose the wrong order."], "caution": "Some of these results are doubtful; see the notes after them.", "structure": {"cell": {"a": 5.083, "c": 12.246}, "sites": [["Ta", "6c", 0, 0, 0.3752], ["Mn", "3a", 0, 0, 0], ["Al", "9d", 0.5, 0, 0.5]], "relaxed_in": "r²SCAN", "starting_structure": "a calculated one from the Alexandria database"}, "values": {"sites": {"Ta": {"Vzz_1e21_V_per_m2": 4.38, "asymmetry": 0.07, "isotope": "181Ta", "quadrupole_coupling_size_MHz": 336, "highest_NQR_line_MHz": 72.0}, "Mn": {"Vzz_1e21_V_per_m2": -0.32, "asymmetry": 0.96, "isotope": "55Mn", "quadrupole_coupling_size_MHz": 2.52, "highest_NQR_line_MHz": 0.671}, "Al": {"Vzz_1e21_V_per_m2": -1.74, "asymmetry": 0.08, "isotope": "27Al", "quadrupole_coupling_size_MHz": 6.16, "highest_NQR_line_MHz": 1.84}}}, "ground_state": {"method": "r²SCAN", "program": "dft", "energy_above_hull_meV_per_atom": 0, "magnetic_order": "antiferromagnetic"}, "notes_on_the_results": {"notes": ["Among the atoms of Al, Vzz lies along 5 different directions.", "By Löwdin's projections, Al's p orbital along the axis of Vzz holds 0.94 electrons, and the two across it 0.79 each on average. These counts move charge from anions to cations, so they compare only between sites with like neighbours, and to about 0.03 electron. In our tests an imbalance of under 0.2 electron followed the gradient poorly.", "At Ta and Mn, a coarser mesh of k-points may change the gradient by up to a quarter, or by 0.04 × 10²¹ V/m² where it is small.", "The gradients are those of the magnetic state, whose order, uneven filling of the orbitals or slight distortion can give a site a gradient or an asymmetry that the structure's symmetry forbids. Where it makes a site's atoms differ, the largest is given. Vzz runs from −1.74 to −1.60 at Al. An NQR line leaves out the hyperfine field of that order, which would split it.", "Where the asymmetry is near 1, Vzz's sign and axis say little.", "The remaining notes are on the crystal's structure and ground state.", "In its magnetic order, a distortion shifts atoms by up to 0.01 Å, which is averaged out in the structure that is given."]}, "run_times": {"this_property": ["r²SCAN single point with electric field gradients, 2 runs (24 atoms, spin-polarised): 82 s (240 k-points) and 2.1 min (540 k-points) on 16 vCPUs (AMD EPYC).", "r²SCAN single point (24 atoms, 256 k-points, spin-polarised): 1.9 min on 16 vCPUs (AMD EPYC).", "Together these used 86 vCPU-minutes."]}}